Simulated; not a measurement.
{"formula": "DyFe4Si2", "space_group": "Pnnm", "property": "Bader charges", "method": {"name": "r²SCAN, with Bader's analysis of the density", "program": "our DFT code", "known_error": "In our tests on ten compounds of lanthanides with 4f in the core, our DFT code's charge on the lanthanide was 0.03 to 0.08 e higher than VASP's, and no other element's differed by more."}, "notes": ["Sites are numbered by element in the order of the structure's list, and are given only where an element's atoms differ by 0.05 e or more.", "A Bader charge is not an oxidation state: in a salt it's usually smaller, and in an alloy it also counts how the atoms share the space.", "Our own script averages the atoms' charges, and gives any maximum of the density on a bond between two like atoms of a non-metal or metalloid to those atoms.", "Electrons between the atoms, as in an electride, count as an atom's unless the density has a maximum there.", "The remaining notes are on the crystal's structure and ground state.", "Dy is calculated as trivalent, with its 4f electrons held in the core, so their moment and levels are left out. Its PAW file is pslibrary's, regenerated with an added f projector that was set by agreement with VASP.", "r²SCAN puts the magnetic metals Cr, Fe and Co too low in energy beside many of their compounds, so one that has been made can seem unstable, most of all where that element is among its competing phases.", "r²SCAN can give a metal moments that are too large, or that the real one lacks, and can choose the wrong order."], "values": {"mean_charges_e": {"Dy": 1.55, "Fe": -0.05, "Si": -0.67}, "charges_of_unlike_sites_e": {"Fe1": 0.07, "Fe2": -0.17}, "mean_basin_volumes_Å3": {"Dy": 15.3, "Fe": 12.7, "Si": 16.5}}, "structure": {"cell": {"a": 6.508, "b": 7.614, "c": 4.002}, "sites": [["Dy", "2a", 0, 0, 0], ["Fe", "4g", 0.1474, 0.377, 0], ["Fe", "4g", 0.4428, 0.1517, 0], ["Si", "4g", 0.2457, 0.6843, 0]], "relaxed_in": "r²SCAN", "starting_structure": "a calculated one from the Materials Project"}, "ground_state": {"method": "r²SCAN", "program": "our DFT code", "energy_above_hull_meV_per_atom": 21, "magnetic_order_without_4f_moments": "ferromagnetic", "kind_of_order_is_decided_in_this_method": false}, "notes_on_the_results": {"notes": ["The remaining notes are on the crystal's structure and ground state.", "The crystal's relaxation began in space group P4_2/mnm with 14 atoms in the primitive cell, and didn't keep that symmetry."]}, "run_times": {"this_property": ["Our DFT code, r²SCAN single point with Bader charges (14 atoms, 448 k-points, spin-polarised): 66 s on 16 vCPUs (AMD EPYC)."]}}